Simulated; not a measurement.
{"formula": "YScSe3", "space_group": "C2/m", "property": "band gap under pressure", "method": {"name": "r²SCAN+rVV10, from cells of slightly less and more volume with the shape and atoms relaxed, at 0 K", "program": "dft", "known_error": "In our tests of r²SCAN on nine mostly stiff crystals without moments, the gap's dE/d ln V was on average 1.0 eV from the measured one and its dE/dP 7 meV per GPa, though a soft crystal's error per GPa can be many times that."}, "caution": "The crystal's structure or ground state is in some doubt; see the notes after the results.", "structure": {"cell": {"a": 6.822, "b": 12.063, "c": 6.68, "beta": 109.79}, "sites": [["Y", "4g", 0, 0.3318, 0], ["Sc", "2a", 0, 0, 0], ["Sc", "2d", 0, 0.5, 0.5], ["Se", "4i", 0.25, 0, 0.743], ["Se", "8j", 0.244, 0.156, 0.2535]], "relaxed_in": "r²SCAN+rVV10", "starting_structure": "a calculated one from the Alexandria database"}, "values": {"gap_slope_with_pressure_meV_per_GPa": -71.2, "gap_slope_with_log_volume_eV": 3.61, "least_direct_gap_slope_with_log_volume_eV": 1.18, "hydrostatic_bulk_modulus_GPa": 50.7}, "ground_state": {"method": "r²SCAN+rVV10", "program": "dft", "energy_above_hull_meV_per_atom": 25, "band_gap_eV": 0.98, "magnetic_order": "none"}, "notes_on_the_results": {"notes": ["With 2% less and more volume (steps of 0.02 in ln V), and the shape and atoms relaxed, the pressure changes by +1.06 and −0.97 GPa, which is a bulk modulus of 50.7 GPa. Each 1% of volume changes a by 0.34%, b by 0.30% and c by 0.38%, and the angles too.", "The r²SCAN+rVV10 gap changes by −75 meV when squeezed and by +69 meV when stretched, so dE/d ln V is 3.61 eV and dE/dP is −71.2 meV per GPa.", "The least direct gap changes by −25 meV when squeezed and by +22 meV when stretched, so its dE/d ln V is 1.18 eV and its dE/dP is −23.3 meV per GPa.", "The remaining notes are on the crystal's structure and ground state.", "At its size, the gap in r²SCAN+rVV10 is typically 20 to 40% too narrow, by our tests, and can be under half the real one."]}, "run_times": {"this_property": ["r²SCAN+rVV10 relaxation in a fixed cell, 7 runs (10 atoms, 180 k-points): from 11 s (3 steps) to 29 s (5 steps) on 16 vCPUs, summing to 2.2 min.", "r²SCAN+rVV10 single point with band energies, 2 runs (10 atoms, 96 k-points, bands at 44 k-points): 8 to 9 s each on 16 vCPUs (Intel Xeon).", "r²SCAN+rVV10 single point with band energies (10 atoms, 36 k-points, bands at 44 k-points): 14 s on 4 vCPUs (AMD EPYC).", "Together these used 40 vCPU-minutes."]}}